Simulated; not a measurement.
{"property": "capture of carriers at a defect's level", "host": "monoclinic ZrO₂", "formula": "ZrO2", "space_group": "P2_1/c", "defect": "As on a site of O", "symbol": "As_O", "level": "(+5/+4)", "lies_on": "site 2 of O's 2 kinds (3 Zr at a mean 2.09 Å in the crystal)", "method": "Every value is calculated by DFT, and not measured, in our plane-wave PAW DFT code. Each is under its method's name: the screened hybrid HSE06; DD-r²SCAN, which is r²SCAN with a share of 1/ε∞ = 0.206 of unscreened exact exchange; the middle-range hybrid HISS; or plain r²SCAN, whose gap is too narrow. The cell has 144 sites, on r²SCAN's lattice, with one mean-value k-point and smooth cutoffs centred on 510 eV (HSE06 and HISS) and 540 eV (DD-r²SCAN and r²SCAN). Each charge's start came from a search of many sites, shapes and spins in r²SCAN and HSE06. HSE06 relaxed those starts. To find two states that a downhill path joins, one charge's structure is then given the other charge and relaxed. Each method relaxed both states at those spins, and followed each along the line through the minima, with closed shells kept unpolarised. Lower electronic states were searched for at both minima's structures, and not at the other points. The points take a looser SCF tolerance than the default, which moved a test's energy by under 0.2 meV. Where the carrier leaves its orbital on the defect, the difference of the two curves is extended as a straight line. Levels have Kumagai and Oba's correction (Phys. Rev. B 89, 195205), and count from that method's own band edges. The ions beyond the cell are added, as a second vibration that a point charge displaces, to the relaxation energies, Huang–Rhys factors, light, barriers and cross-sections. Cross-sections follow Alkauskas, Yan and Van de Walle (Phys. Rev. B 90, 075202), on each method's anharmonic curves. All take HSE06's electron–phonon coupling with the bands within 26 meV of the edge, uncorrected for the cell's charge, and a point charge's Sommerfeld factor at HSE06's harmonic mean mass. That analysis is by our own code. There is no spin–orbit coupling, dispersion term, vibrational entropy or narrowing of the gap by vibrations.", "lab_check": {"result": "This kind missed most of the marks that were set before it was compared with measurements. Only its levels passed. The figures are HSE06's, mostly for Si, Ge and GaN, and no gate oxide or silicon nitride was checked.", "levels": "Passed in HSE06 and DD-r²SCAN, and missed in the other two. 55 of 57 were found, and missed by 0.13 eV on average (10% of the gap), and by up to 0.67. DD-r²SCAN's missed by 0.13, HISS's by 0.18 and r²SCAN's by 0.28. Differences within a host missed by 0.14 eV, which is 90% of their mean size, though those over 0.2 eV had the right sign in 93% of pairs. The only three in oxides (Ga₂O₃ and ZnO) were all about 0.4 eV too shallow (34 to 71% of their depth). HSE06's gaps of GaN and AlN are 8% too narrow, and the other hybrids' 5 to 16% too wide. Oxides' gaps may be further off.", "relaxation_energies": "Missed. 20 were too large by 0.17 eV on average (53% of the measured mean), as an offset and not a factor, and the other hybrids' were larger still. In GaN about 0.07 eV of that comes from how the measured ones are defined. Changes within a host were good to 28%, and those over 0.1 eV had the right sign in 96% of pairs. Ten phonon energies were 37% too low, largely as they leave out the ions beyond the cell.", "light": "Missed. All 16 energies were too low, by 0.45 eV on average (17%; DD-r²SCAN's missed by 12% and HISS's by 11%) and by up to 1.3 in ZnO, though changes over 0.2 eV within a host all had the right sign. Ten widths in GaN were within 11% on average, but their order was unreliable.", "cross_sections": "Missed badly. 30 of 44 got a value. The 16 that release under three times their relaxation energy were off by a median factor of 10, and by up to 10⁵. The other 14 were off by a median factor of about 6,000, and by up to 10¹⁰ or more, nearly all too low, as were all 7 at attractive centres.", "barriers": "Missed. The cross-sections' own had a value for only 11, which missed by 0.02 eV on average, or as much as their size. Of the 16 classical barriers on the curves, 8 were under 0.1 eV, and the rest were 0.12 to 2.3 eV. So a high barrier or a small cross-section here doesn't show that the real capture is slow."}, "known_error": "A random sample, of 69 levels of 25 defects, was repeated in HSE06 in a cell about twice as large, at one k-point. In gaps over 2 eV the levels moved by 0.3% of the gap on average, the relaxation energies by 1.5% of their mean and the barriers by 5% of theirs. In narrower gaps those were 1.3%, 7% and 27%, the last mostly in a few cases. Cross-sections typically moved under twofold, but at worst by over 10⁵ (in Ge). By the later, fuller set of those repeats, about one in nine distances between the minima, and one in seven Huang–Rhys factors, moved by 10% or more. Searching 26 crossings in all coordinates changed their barriers by about 20% of their mean, and lowered 5 by over 0.1 eV. In a small cell, VASP's HSE06 repeated 172 sums of the two relaxation energies to 0.3% of their mean in the wider gaps, and to 0.5% in the narrower. In one more it ended in another electronic state, and was 55% higher. A barrier that rests on an extended curve is rough. Searching 47 defects again, with three times the random moves, found a state that was over 0.1 eV lower at 5 of their 154 stable charges (3%), all in oxides.", "definitions": "Q is the mass-weighted distance along the straight line from the higher charge's minimum (x = 0) to the lower's (x = 1). A charge's relaxation energy is its energy at the other's structure above its own minimum. Its phonon energy is from the cell's curvature along Q about that minimum, and its Huang–Rhys factor counts the phonons in its relaxation. A barrier on the curves is the least classical energy at which the two states meet, with the carrier at its band's edge. Tunnelling or a crossing off the line can make a real activation energy far lower, and a repulsive centre's field adds to it. Marcus's is (released − λ)²/4λ, for the mean relaxation energy λ, where the two are within twofold. A capture is inverted if it releases more than the final charge's relaxation energy. Light's energies are vertical ones, between the level and that band's edge. They're given where they lie in the gap and both charges keep the carrier on the defect, and don't show that it glows. A width is at half height, for a Gaussian. It takes one vibration along the line for all those in the cell, and so is narrower than they would give wherever soft and stiff ones both take part. A cross-section is for direct capture by many phonons alone, into one final structure, and is the coefficient over √(3kT/m), with the density-of-states mass. It leaves out capture through excited or hydrogen-like states, other vibrations, Auger capture and light, so a real one can be far larger. The carrier is taken to be in its band, though many oxides trap holes by themselves. A host's atom between the sites, with an empty site beside it, has sometimes just swung aside by about 1 Å, with its bonds whole. A small v is a vacancy.", "notes_with_values_in_HSE06_unless_they_name_another_method": ["In this host HSE06 traps a hole with no defect, about 0.18 eV from its band's edge. So a defect binds one only by as much as its level is deeper than that.", "Some of these results are doubtful; see the notes after them."], "band_gap_eV": {"HSE06": 5.29, "DD-r²SCAN": 6.01, "HISS": 6.14, "r²SCAN": 4.15}, "level_above_valence_band_eV": {"HSE06": 3.05, "DD-r²SCAN": 3.39, "HISS": 3.66, "r²SCAN": 2.03}, "distance_between_the_minima_u½Å": {"HSE06": 2.56, "DD-r²SCAN": 2.62, "HISS": 2.65, "r²SCAN": 5.97}, "longest_move_of_an_atom_Å": {"HSE06": 0.17, "DD-r²SCAN": 0.17, "HISS": 0.18, "r²SCAN": 0.5}, "part_of_each_relaxation_energy_from_ions_beyond_the_cell_eV": 0.27, "states": [{"charge": 5, "net_spin_μB": 0, "structure_in_HSE06": "One As lies between the sites, with 4 O at 1.78 to 2.03 Å and 2 Zr at 2.63 to 2.70 Å. A 3-fold site of O is empty, 1.77 Å from the As. Of the host's other atoms, these have drawn apart: O–Zr from 2.17 to 3.04 Å.", "relaxation_energy_eV": {"HSE06": 1.08, "DD-r²SCAN": 1.12, "HISS": 1.19, "r²SCAN": 2.14}, "phonon_energy_meV": {"HSE06": 34, "DD-r²SCAN": 34, "HISS": 35, "r²SCAN": 42}, "Huang_Rhys_factor": {"HSE06": 27.0, "DD-r²SCAN": 28.0, "HISS": 29.0, "r²SCAN": 47.0}}, {"charge": 4, "net_spin_μB": 1, "structure_in_HSE06": "One As lies between the sites, with 4 O at 1.80 to 2.26 Å and 2 Zr at 2.58 to 2.72 Å. A 3-fold site of O is empty, 1.64 Å from the As. Of the host's other atoms, these have drawn apart: O–Zr from 2.17 to 2.93 Å.", "relaxation_energy_eV": {"HSE06": 0.94, "DD-r²SCAN": 0.97, "HISS": 1.03, "r²SCAN": 0.98}, "phonon_energy_meV": {"HSE06": 29, "DD-r²SCAN": 29, "HISS": 30, "r²SCAN": 19}, "Huang_Rhys_factor": {"HSE06": 26.0, "DD-r²SCAN": 27.0, "HISS": 28.0, "r²SCAN": 41.0}}], "electron_capture": {"reaction": "As_O(+5) + e⁻ → As_O(+4)", "centre": "attractive", "energy_released_eV": {"HSE06": 2.24, "DD-r²SCAN": 2.62, "HISS": 2.48, "r²SCAN": 2.12}, "barrier_rests_on_an_extended_curve_in": "HSE06, DD-r²SCAN and HISS", "Marcus's_barrier_eV": {"HSE06": 0.38, "DD-r²SCAN": 0.59, "HISS": 0.42}, "emitted_light_eV": {"HSE06": 1.3, "DD-r²SCAN": 1.64, "HISS": 1.45, "r²SCAN": 1.14}, "its_width_at_0_K_eV": {"HSE06": 0.47, "DD-r²SCAN": 0.48, "HISS": 0.49, "r²SCAN": 0.39}, "absorbed_light_that_frees_the_carrier_eV": {"HSE06": 3.32, "DD-r²SCAN": 3.74, "HISS": 3.67}, "doubts_on_the_cross_section": "With the coupling at As_O(+5) instead, HSE06 gives 1e-19 cm². An attractive centre often captures much faster through its hydrogen-like states.", "direct_multiphonon_cross_section_at_300_K_cm²": {"HSE06": 4e-18, "DD-r²SCAN": 1.6e-20, "HISS": 6.6e-19}, "its_range_among_the_hybrids_in_decades": 2.4, "in_HSE06": {"coupling_eV_per_u½Å": 0.02, "coupling_taken_at": "As_O(+4)", "Sommerfeld_factor_at_300_K": 49.0, "coefficient_at_300_K_cm³_per_s": 2.7e-11, "cross_section_cm²": {"150 K": 2.1e-18, "450 K": 1.2e-17}, "its_activation_energy_near_300_K_eV": 0.05}}, "hole_capture": {"reaction": "As_O(+4) + h⁺ → As_O(+5)", "centre": "repulsive", "energy_released_eV": {"HSE06": 3.05, "DD-r²SCAN": 3.39, "HISS": 3.66, "r²SCAN": 2.03}, "barrier_on_the_curves_eV": {"r²SCAN": 0.0}, "Marcus's_barrier_eV": {"HSE06": 1.03, "DD-r²SCAN": 1.32, "HISS": 1.47}, "emitted_light_eV": {"HSE06": 1.97, "DD-r²SCAN": 2.27, "HISS": 2.47}, "its_width_at_0_K_eV": {"HSE06": 0.52, "DD-r²SCAN": 0.53, "HISS": 0.55}, "absorbed_light_that_frees_the_carrier_eV": {"HSE06": 3.99, "DD-r²SCAN": 4.37, "HISS": 4.68, "r²SCAN": 3.02}, "doubts_on_the_cross_section": "A point charge overstates the repulsion of so heavy or weakly screened a carrier.", "direct_multiphonon_cross_section_at_300_K_cm²": {"HSE06": "under 1e-24", "DD-r²SCAN": "under 1e-24", "HISS": "under 1e-24"}, "in_HSE06": {"coupling_eV_per_u½Å": 0.026, "coupling_taken_at": "As_O(+5)", "Sommerfeld_factor_at_300_K": 9.4e-09}}, "agreement_between_methods": {"the_level_lies": {"in the gap's upper half": "HSE06, DD-r²SCAN and HISS", "in the gap's lower half": "r²SCAN"}, "the_lower_barrier_on_the_curves_is": {"the electron's": "HSE06, DD-r²SCAN and HISS", "the hole's": "r²SCAN"}, "the_electron's_capture_is": {"inverted": "HSE06, DD-r²SCAN, HISS and r²SCAN"}, "the_hole's_capture_is": {"inverted": "HSE06, DD-r²SCAN and HISS", "not inverted": "r²SCAN"}, "range_of_λ_among_the_hybrids_as_percent_of_its_mean": 9}, "atoms_in_HSE06": {"orbital_that_takes_the_carrier": "By Löwdin's projections at x = 0.5 and one k-point, which can make like atoms differ, it has 23% on As1 (mostly p), 20% on Zr1 (mostly d), 14% on Zr2 (mostly d), 9% on Zr3 (mostly d) and 6% on O1 (mostly p), and 2% on the half of the atoms that is furthest from the defect.", "bonds_and_near_distances_that_change_most_Å_from_+5_to_+4": ["O4–As1 2.028 → 2.256", "As1–Zr1 3.23 → 3.05", "O1–As1 1.779 → 1.949", "O2–Zr7 3.045 → 2.935", "Zr6–O5 2.226 → 2.133", "Zr2–O4 2.290 → 2.197", "Zr5–O1 2.319 → 2.250"], "columns": "atom | place at x = 0, in Å from the defect's middle | move to x = 1, in Å | moments at x = 0 and 1, in μB | Bader charges likewise", "nearest_atoms": ["As1 | 0.28 0.74 -0.39 | -0.01 -0.17 -0.03 | 0.00 0.28 | 1.76 1.33", "O1 | 0.59 2.35 -1.10 | 0.04 0.02 0.00 | 0.00 0.07 | -1.31 -1.31", "O2 | 1.94 0.06 -0.36 | 0.08 -0.01 -0.05 | 0.00 0.03 | -1.33 -1.34", "O3 | 0.16 0.12 -2.15 | 0.02 -0.05 0.00 | 0.00 0.01 | -1.34 -1.33", "O4 | 0.30 1.83 1.33 | -0.03 0.05 0.10 | 0.00 0.02 | -1.33 -1.33", "Zr1 | 1.59 -1.97 0.78 | -0.07 0.02 -0.03 | 0.00 0.17 | 2.68 2.60", "Zr2 | -1.76 0.84 1.27 | 0.09 0.04 -0.01 | 0.00 0.12 | 2.63 2.60", "O5 | 0.61 -2.38 -1.06 | 0.01 -0.09 -0.07 | 0.00 0.02 | -1.35 -1.35", "Zr3 | -1.17 -1.59 -1.63 | 0.01 -0.03 0.01 | 0.00 0.08 | 2.70 2.67", "O6 | -2.47 -0.35 -0.45 | 0.02 0.03 -0.02 | 0.00 0.01 | -1.40 -1.40", "O7 | -0.64 -0.08 2.74 | -0.01 0.06 0.12 | 0.00 0.02 | -1.35 -1.35", "Zr4 | 2.17 1.31 -2.24 | 0.00 0.04 0.03 | 0.00 0.01 | 2.67 2.67", "O8 | 0.21 -3.22 1.46 | -0.01 -0.03 -0.01 | 0.00 0.01 | -1.32 -1.33", "Zr5 | 1.53 3.48 0.69 | -0.02 -0.05 0.00 | 0.00 0.01 | 2.75 2.74", "Zr6 | 1.86 -3.99 -1.96 | 0.00 0.00 -0.01 | 0.00 0.01 | 2.76 2.75", "Zr7 | 4.26 -1.46 -1.63 | -0.02 0.01 0.01 | 0.00 0.00 | 2.72 2.72"]}, "curves_in_HSE06": {"columns": "x | Q in u½Å | the cell's energy in eV above its own minimum, of As_O(+5) | of As_O(+4). Brackets mark a point that the curve leaves out, as one charge's electrons are changing their state there or before it, and a dash one that wasn't obtained.", "points": ["-1.49 | -3.81 | 2.637 | –", "-1.14 | -2.91 | 1.429 | –", "-0.78 | -1.99 | 0.625 | (2.120)", "-0.40 | -1.03 | 0.156 | 1.326", "0.00 | 0.00 | 0.000 | 0.669", "0.25 | 0.64 | 0.055 | 0.374", "0.50 | 1.28 | 0.214 | 0.166", "0.75 | 1.92 | 0.468 | 0.041", "1.00 | 2.56 | 0.811 | 0.000", "1.46 | 3.73 | 1.654 | 0.141", "1.95 | 4.98 | 2.833 | 0.604", "2.44 | 6.24 | 4.288 | 1.405", "2.95 | 7.54 | 6.056 | 2.607"]}, "host_crystal": {"primitive_cell_Å": ["5.1534 0.0000 -0.0098", "0.0000 5.2249 0.0000", "-0.8617 0.0000 5.2606"], "supercell_matrix": [[-1, -2, -1], [1, -2, 1], [-2, 1, 1]], "nearest_image_Å": 12.5, "means_over_directions_in_r²SCAN": {"optical_permittivity": 4.86, "static_permittivity": 20.1, "mean_longitudinal_optical_phonon_meV": 87}, "masses_of_one_band_and_valley_in_HSE06": {"electron": {"density_of_states": 3.1, "harmonic_mean": 1.4}, "hole": {"density_of_states": 3.3, "harmonic_mean": 2.6}}}, "notes_on_the_results": {"notes_with_values_in_HSE06_unless_they_name_another_method": ["In As_O(+5), As has left its site.", "This As_O(+4) lies 0.99 eV above the lowest that was found at that charge, which lies on site 1 of O's 2 kinds (4 Zr at a mean 2.21 Å in the crystal). The level between the two charges' lowest states, which needs a change of site, is at 2.06 eV from the valence band's edge.", "In As_O(+4), As has left its site.", "As_O(+4) is never the lowest charge (a negative U), by at least 0.20 eV: +5 and +3 are equal at 1.86 eV from the valence band's edge, though their lowest states and its own aren't all on one kind of site.", "In r²SCAN an atom ended over 0.25 Å from its start, so the values are for another structure than HSE06's."]}, "run_times": ["HSE06 relaxation and search for lower electronic states in our DFT code, 4 runs (144 atoms): 24 to 34 s each on one H100.", "HSE06 in our DFT code: both charges' relaxations, the points of both curves, and the searches for lower electronic states (144 atoms): 160 s on one H100.", "HSE06 relaxation of the perfect supercell, and band edges in the primitive cell, in our DFT code (144 atoms): 16 s on one H200.", "HSE06 electron–phonon couplings with the band edges in our DFT code (144 atoms): 126 s on one H100.", "DD-r²SCAN in our DFT code: both charges' relaxations, the points of both curves, and the searches for lower electronic states (144 atoms): 215 s on one H100.", "DD-r²SCAN relaxation of the perfect supercell, and band edges in the primitive cell, in our DFT code (144 atoms): 24 s on one H200.", "HISS in our DFT code: both charges' relaxations, the points of both curves, and the searches for lower electronic states (144 atoms): 238 s on one H100.", "HISS relaxation of the perfect supercell, and band edges in the primitive cell, in our DFT code (144 atoms): 33 s on one H200.", "r²SCAN in our DFT code: both charges' relaxations, the points of both curves, and the searches for lower electronic states (144 atoms): 1,043 s on 32 vCPUs (AMD EPYC 9755).", "r²SCAN relaxation of the perfect supercell, and band edges in the primitive cell, in our DFT code (144 atoms): 12 s on 32 vCPUs (AMD EPYC)."]}